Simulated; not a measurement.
{"formula": "La6Al2O", "space_group": "Fm-3m", "property": "electric field gradients and quadrupole couplings", "method": {"name": "r²SCAN", "program": "dft", "known_error": "In our tests on 74 crystals, 83 quadrupole couplings of various elements lay typically 10% from the measured ones, and within 25% four times in five, though small ones can be far off."}, "notes": ["The gradients are for atoms at rest. Vzz is the tensor's principal value of largest size. A coupling is the size of eQVzz/h, for the isotope's tabulated quadrupole moment Q (Stone, IAEA, INDC(NDS)-0833, 2021)."], "structure": {"cell": {"a": 10.111}, "sites": [["La", "24e", 0.2482, 0, 0], ["Al", "8c", 0.25, 0.25, 0.25], ["O", "4a", 0, 0, 0]], "relaxed_in": "r²SCAN", "starting_structure": "a calculated one from the Alexandria database"}, "values": {"sites": {"La": {"Vzz_1e21_V_per_m2": -4.66, "asymmetry": 0.0, "Vzz_axis": "along ⟨100⟩ (towards a neighbouring O)", "isotope": "139La", "quadrupole_coupling_size_MHz": 23.2, "highest_NQR_line_MHz": 4.98}, "Al": {"Vzz_1e21_V_per_m2": 0.0}, "O": {"Vzz_1e21_V_per_m2": 0.0}}}, "ground_state": {"method": "r²SCAN", "program": "dft", "energy_above_hull_meV_per_atom": 121, "magnetic_order": "none"}, "notes_on_the_results": {"notes": ["Among the atoms of La, Vzz lies along 3 different directions."]}, "run_times": {"this_property": ["r²SCAN single point with electric field gradients (9 atoms, 12×12×12 k-mesh): 7 s on 16 vCPUs (AMD EPYC).", "r²SCAN single point with electric field gradients (9 atoms, 9×9×9 k-mesh): 11 s on 4 vCPUs (AMD EPYC).", "Together these used 2.6 vCPU-minutes."]}}